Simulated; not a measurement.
{"formula": "Ag2ScGaS4", "space_group": "I-4", "property": "effective masses", "method": {"name": "r²SCAN without spin–orbit coupling or phonons, as the bare bands' conductivity masses, averaged over each edge's carriers at 300 K", "program": "The DFT code and BoltzTraP2 26.3.1", "known_error": "We have no test on bands as narrow as its holes', whose masses depend strongly on the functional, and whose real carriers often hop as small polarons, while in our tests the electrons' masses of 12 semiconductors were 8% off HSE06's."}, "notes": ["A carrier's mass is the harmonic mean over directions.", "The distance to the next band is the least at one k-point, among the states within 0.1 eV of the edge.", "Coordinates of k are in the reciprocal axes of the conventional cell.", "The remaining notes are on the crystal's structure and ground state.", "r²SCAN puts Cu's and Ag's filled d levels too high, so such a compound's gap is typically 0.6 to 1.1 eV too narrow, and can close."], "values": {"electron_mass_mₑ": 1.1, "electron_masses_by_direction_mₑ": {"in the ab plane": 1.5, "along c": 0.68}, "electron_density_of_states_mass_mₑ": 1.1, "effective_density_of_conduction_states_at_300_K_per_cm3": 2.8e+19, "conduction_bottom_at": "zone-boundary point k = (0, 0, 1)", "distance_to_the_next_conduction_band_eV": 0.6, "hole_mass_mₑ": 3.3, "hole_masses_by_direction_mₑ": {"in the ab plane": 3.3, "along c": 3.2}, "hole_density_of_states_mass_mₑ": 6.7, "effective_density_of_valence_states_at_300_K_per_cm3": 4.3e+20, "valence_top_at": "near k = (0.36, 0.03, 0)", "distance_to_the_next_valence_band_eV": 0.21}, "structure": {"cell": {"a": 5.739, "c": 11.105}, "sites": [["Ag", "2a", 0, 0, 0], ["Ag", "2c", 0, 0.5, 0.25], ["Sc", "2b", 0, 0, 0.5], ["Ga", "2d", 0, 0.5, 0.75], ["S", "8g", 0.2213, 0.2641, 0.6306]], "relaxed_in": "r²SCAN", "starting_structure": "a calculated one from the Alexandria database"}, "ground_state": {"method": "r²SCAN", "program": "dft", "energy_above_hull_meV_per_atom": 74, "magnetic_order": "none"}, "run_times": {"this_property": ["r²SCAN single point with band energies, 3 runs (8 atoms, 4×4×4 k-mesh): from 7 s (bands at 1 k-point) to 17 s (bands at 127 k-points) on 4 vCPUs (AMD EPYC), summing to 36 s.", "r²SCAN single point with band energies, 3 runs (8 atoms, 4×4×4 k-mesh): from 11 s (bands at 286 k-points) to 17 s (bands at 320 k-points) on 16 vCPUs (AMD EPYC), summing to 41 s.", "BoltzTraP2, band interpolation and Boltzmann transport (8 atoms, 4 bands, 421 irreducible k-points): 7 s on 4 vCPUs (AMD EPYC).", "Together these used 14 vCPU-minutes."]}}